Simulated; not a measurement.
{"series": "the step the O vacancy + H₂ → 2 H on its cations, at the O vacancy of amorphous Al₂O₃ in a stack of amorphous Al₂O₃ on bixbyite In₂O₃(001), by its depth at interface 1, bixbyite In₂O₃(001) under amorphous Al₂O₃", "what_changes": "its depth, and with it the local bonds and strain, which differ from site to site", "about": "These values are gathered from the members' own records, and the series may have further members that aren't given here. A pair of members is compared in the methods that have both. The methods disagree on it if two put it in opposite orders, each by more than any stated margin, and it's otherwise too close to tell if one is within that margin. Signs are counted likewise. A percentage is null where the mean size is within the margin. Agreement between methods doesn't show that they're right.", "quantities": [{"quantity": "the barrier from the start, in eV", "methods_and_checks": ["Plane-wave PAW DFT, with waves that fade out about a cutoff of 510 eV and end at 561, the one k-point (¼, ¼, ¼) and 0.01 eV of Gaussian smearing. A learned potential proposed each route, and r²SCAN and HSE06 each relaxed its ends and its elastic band, unless a member's note says otherwise. The other hybrids are single points on HSE06's path, and the other functionals on r²SCAN's. Each member has its own lowest route, so the partner atoms can differ, as well as what the series changes. A route has a start and an end. Each is this route's own local minimum, with the reactants or the products side by side, and their lowest form can lie well under it. A site alone was relaxed once from the clean stack's structure, with no search for lower forms. Against 10 measured activation energies of H₂'s reaction with dangling bonds and of the H's loss, with zero-point terms, HSE06 was 0.35 eV off on average (16% of their size). That missed our marks, but beat predicting no change between like cases. The others' mean misses were: HISS 0.36 eV (17%), r²SCAN 0.39 eV (18%). At the Si and Ge of a channel, its barriers counted from H₂ in the gas were on average 0.33 eV too low (21%), and its energies to free an H atom 0.48 eV too high (18%). Some of the measured barriers count from H₂ dissolved in the oxide, which could move that first error by 0.1 eV (6%) either way. Those are all in Si, SiGe, SiC or SiO₂, and no other material's, passivant's or step's energy was checked. On amorphous Al₂O₃ on bixbyite In₂O₃(001): The disorder of so small a cell leaves a built-in field of about 0.5 V/nm in the film, in HSE06, which shifts its levels with depth."], "members": [{"member": "at a depth of 0.1 Å (O118, which was bonded to two Al and two In)", "HSE06": 0.28, "HISS": 0.32, "r²SCAN": 0.24, "r²SCAN+rVV10": 0.25, "RPBE": 0.28}, {"member": "at a depth of 5.2 Å (O181, which was bonded to three Al)", "note": "The two paths differ in whether Al136–Al158 and Al133–O230 change, so some of the functionals' spread may come from that.", "HSE06": 0.8, "HISS": 0.78, "r²SCAN": 0.8, "r²SCAN+rVV10": 0.81, "RPBE": 0.99}], "agreement": {"margin": 0.05, "all methods": {"on_each_member's_sign": {"agree": 2, "disagree": 0}, "on_each_pair's_order": {"agree": 1, "disagree": 0}}, "HISS against HSE06": {"on_each_member's_sign": {"agree": 2, "disagree": 0}, "on_each_pair's_order": {"agree": 1, "disagree": 0}, "mean_difference": 0.01, "mean_absolute_difference_as_percent_of_the_mean_size": 5.6, "mean_absolute_difference_in_changes_between_members_as_percent_of_their_mean_size": 11.5}, "r²SCAN against HSE06": {"on_each_member's_sign": {"agree": 2, "disagree": 0}, "on_each_pair's_order": {"agree": 1, "disagree": 0}, "mean_difference": -0.02, "mean_absolute_difference_as_percent_of_the_mean_size": 3.7, "mean_absolute_difference_in_changes_between_members_as_percent_of_their_mean_size": 7.7}, "r²SCAN+rVV10 against HSE06": {"on_each_member's_sign": {"agree": 2, "disagree": 0}, "on_each_pair's_order": {"agree": 1, "disagree": 0}, "mean_difference": -0.01, "mean_absolute_difference_as_percent_of_the_mean_size": 3.7, "mean_absolute_difference_in_changes_between_members_as_percent_of_their_mean_size": 7.7}, "RPBE against HSE06": {"on_each_member's_sign": {"agree": 2, "disagree": 0}, "on_each_pair's_order": {"agree": 1, "disagree": 0}, "mean_difference": 0.095, "mean_absolute_difference_as_percent_of_the_mean_size": 17.6, "mean_absolute_difference_in_changes_between_members_as_percent_of_their_mean_size": 36.5}}}, {"quantity": "the reverse barrier, in eV", "methods_and_checks": ["Plane-wave PAW DFT, with waves that fade out about a cutoff of 510 eV and end at 561, the one k-point (¼, ¼, ¼) and 0.01 eV of Gaussian smearing. A learned potential proposed each route, and r²SCAN and HSE06 each relaxed its ends and its elastic band, unless a member's note says otherwise. The other hybrids are single points on HSE06's path, and the other functionals on r²SCAN's. Each member has its own lowest route, so the partner atoms can differ, as well as what the series changes. A route has a start and an end. Each is this route's own local minimum, with the reactants or the products side by side, and their lowest form can lie well under it. A site alone was relaxed once from the clean stack's structure, with no search for lower forms. Against 10 measured activation energies of H₂'s reaction with dangling bonds and of the H's loss, with zero-point terms, HSE06 was 0.35 eV off on average (16% of their size). That missed our marks, but beat predicting no change between like cases. The others' mean misses were: HISS 0.36 eV (17%), r²SCAN 0.39 eV (18%). At the Si and Ge of a channel, its barriers counted from H₂ in the gas were on average 0.33 eV too low (21%), and its energies to free an H atom 0.48 eV too high (18%). Some of the measured barriers count from H₂ dissolved in the oxide, which could move that first error by 0.1 eV (6%) either way. Those are all in Si, SiGe, SiC or SiO₂, and no other material's, passivant's or step's energy was checked. On amorphous Al₂O₃ on bixbyite In₂O₃(001): The disorder of so small a cell leaves a built-in field of about 0.5 V/nm in the film, in HSE06, which shifts its levels with depth."], "members": [{"member": "at a depth of 0.1 Å (O118, which was bonded to two Al and two In)", "HSE06": 1.93, "HISS": 2.22, "r²SCAN": 1.95, "r²SCAN+rVV10": 1.94, "RPBE": 1.64}, {"member": "at a depth of 1.2 Å (O193, which was bonded to two Al and one In)", "note": "In HSE06 and r²SCAN the program warned that an end may lie above its minimum, which would make the barrier from it too low. In HSE06 the path passes a well of at least 0.38 eV, so it is more than one step, and only one of its tops was climbed. In HSE06 the path dips at least 0.27 eV under its start on that side of the top, so the barrier from that dip is higher. The two paths differ in whether In46–O117 changes, so some of the functionals' spread may come from that.", "HSE06": 1.15, "HISS": 1.39, "r²SCAN": 1.02, "r²SCAN+rVV10": 1.01, "RPBE": 0.86}, {"member": "at a depth of 5.2 Å (O181, which was bonded to three Al)", "note": "The two paths differ in whether Al136–Al158 and Al133–O230 change, so some of the functionals' spread may come from that.", "HSE06": 2.25, "HISS": 2.44, "r²SCAN": 2.32, "r²SCAN+rVV10": 2.3, "RPBE": 2.16}], "agreement": {"margin": 0.05, "all methods": {"on_each_member's_sign": {"agree": 3, "disagree": 0}, "on_each_pair's_order": {"agree": 3, "disagree": 0}}, "HISS against HSE06": {"on_each_member's_sign": {"agree": 3, "disagree": 0}, "on_each_pair's_order": {"agree": 3, "disagree": 0}, "mean_difference": 0.24, "mean_absolute_difference_as_percent_of_the_mean_size": 13.5, "mean_absolute_difference_in_changes_between_members_as_percent_of_their_mean_size": 9.1}, "r²SCAN against HSE06": {"on_each_member's_sign": {"agree": 3, "disagree": 0}, "on_each_pair's_order": {"agree": 3, "disagree": 0}, "mean_difference": -0.0133, "mean_absolute_difference_as_percent_of_the_mean_size": 4.1, "mean_absolute_difference_in_changes_between_members_as_percent_of_their_mean_size": 18.2}, "r²SCAN+rVV10 against HSE06": {"on_each_member's_sign": {"agree": 3, "disagree": 0}, "on_each_pair's_order": {"agree": 3, "disagree": 0}, "mean_difference": -0.0267, "mean_absolute_difference_as_percent_of_the_mean_size": 3.8, "mean_absolute_difference_in_changes_between_members_as_percent_of_their_mean_size": 17.3}, "RPBE against HSE06": {"on_each_member's_sign": {"agree": 3, "disagree": 0}, "on_each_pair's_order": {"agree": 3, "disagree": 0}, "mean_difference": -0.223, "mean_absolute_difference_as_percent_of_the_mean_size": 12.6, "mean_absolute_difference_in_changes_between_members_as_percent_of_their_mean_size": 18.2}}}, {"quantity": "the reaction energy, in eV", "methods_and_checks": ["Plane-wave PAW DFT, with waves that fade out about a cutoff of 510 eV and end at 561, the one k-point (¼, ¼, ¼) and 0.01 eV of Gaussian smearing. A learned potential proposed each route, and r²SCAN and HSE06 each relaxed its ends and its elastic band, unless a member's note says otherwise. The other hybrids are single points on HSE06's path, and the other functionals on r²SCAN's. Each member has its own lowest route, so the partner atoms can differ, as well as what the series changes. A route has a start and an end. Each is this route's own local minimum, with the reactants or the products side by side, and their lowest form can lie well under it. A site alone was relaxed once from the clean stack's structure, with no search for lower forms. Against 10 measured activation energies of H₂'s reaction with dangling bonds and of the H's loss, with zero-point terms, HSE06 was 0.35 eV off on average (16% of their size). That missed our marks, but beat predicting no change between like cases. The others' mean misses were: HISS 0.36 eV (17%), r²SCAN 0.39 eV (18%). At the Si and Ge of a channel, its barriers counted from H₂ in the gas were on average 0.33 eV too low (21%), and its energies to free an H atom 0.48 eV too high (18%). Some of the measured barriers count from H₂ dissolved in the oxide, which could move that first error by 0.1 eV (6%) either way. Those are all in Si, SiGe, SiC or SiO₂, and no other material's, passivant's or step's energy was checked. On amorphous Al₂O₃ on bixbyite In₂O₃(001): The disorder of so small a cell leaves a built-in field of about 0.5 V/nm in the film, in HSE06, which shifts its levels with depth."], "members": [{"member": "at a depth of 0.1 Å (O118, which was bonded to two Al and two In)", "HSE06": -1.65, "HISS": -1.9, "r²SCAN": -1.71, "r²SCAN+rVV10": -1.69, "RPBE": -1.36}, {"member": "at a depth of 5.2 Å (O181, which was bonded to three Al)", "note": "The two paths differ in whether Al136–Al158 and Al133–O230 change, so some of the functionals' spread may come from that.", "HSE06": -1.45, "HISS": -1.66, "r²SCAN": -1.52, "r²SCAN+rVV10": -1.49, "RPBE": -1.17}], "agreement": {"margin": 0.05, "all methods": {"on_each_member's_sign": {"agree": 2, "disagree": 0}, "on_each_pair's_order": {"agree": 1, "disagree": 0}}, "HISS against HSE06": {"on_each_member's_sign": {"agree": 2, "disagree": 0}, "on_each_pair's_order": {"agree": 1, "disagree": 0}, "mean_difference": -0.23, "mean_absolute_difference_as_percent_of_the_mean_size": 14.8, "mean_absolute_difference_in_changes_between_members_as_percent_of_their_mean_size": 20.0}, "r²SCAN against HSE06": {"on_each_member's_sign": {"agree": 2, "disagree": 0}, "on_each_pair's_order": {"agree": 1, "disagree": 0}, "mean_difference": -0.065, "mean_absolute_difference_as_percent_of_the_mean_size": 4.2, "mean_absolute_difference_in_changes_between_members_as_percent_of_their_mean_size": 5.0}, "r²SCAN+rVV10 against HSE06": {"on_each_member's_sign": {"agree": 2, "disagree": 0}, "on_each_pair's_order": {"agree": 1, "disagree": 0}, "mean_difference": -0.04, "mean_absolute_difference_as_percent_of_the_mean_size": 2.6, "mean_absolute_difference_in_changes_between_members_as_percent_of_their_mean_size": 0.0}, "RPBE against HSE06": {"on_each_member's_sign": {"agree": 2, "disagree": 0}, "on_each_pair's_order": {"agree": 1, "disagree": 0}, "mean_difference": 0.285, "mean_absolute_difference_as_percent_of_the_mean_size": 18.4, "mean_absolute_difference_in_changes_between_members_as_percent_of_their_mean_size": 5.0}}}]}